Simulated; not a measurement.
{"series": "The ions of B(OSiMe3)X2, in the gas", "what_changes": "the ligand X", "about": "These values are gathered from the members' own records, and the series may have further members that aren't given here. A pair of members is compared in the methods that have both. The methods disagree on it if two put it in opposite orders, each by more than any stated margin, and it's otherwise too close to tell if one is within that margin. Signs are counted likewise. A percentage is null where the mean size is within the margin. Agreement between methods doesn't show that they're right.", "quantities": [{"quantity": "the vertical ionisation energy, in eV", "methods_and_checks": ["Single points in PySCF, in a triple-zeta basis with diffuse functions (quadruple zeta for CCSD(T)), on ωB97X-D3(BJ) structures, with a shared spin–orbit shift and, unless the value is vertical, zero-point energy. A member may never have been made. The check that follows covers only the members that are marked as within it. On 58 measured vertical ionisation energies of main-group molecules (all closed-shell, and mostly halides, hydrides and organics), ωB97M-V is off by a mean of 0.14 eV (1.3%), which passes the limit of 3% that was set beforehand, as do its trends."], "members": [{"member": "BH2(OSiMe3) (X = H)", "ωB97M-V": 10.3, "PBE0-D3(BJ)": 9.92, "r²SCAN-D4": 9.64, "B2GP-PLYP-D3(BJ)": 10.35, "CCSD(T)": 10.54}, {"member": "BMe2(OSiMe3) (X = Me)", "ωB97M-V": 9.79, "PBE0-D3(BJ)": 9.37, "r²SCAN-D4": 9.06, "B2GP-PLYP-D3(BJ)": 9.77, "CCSD(T)": 9.97}, {"member": "BCl2(OSiMe3) (X = Cl)", "ωB97M-V": 10.74, "PBE0-D3(BJ)": 10.24, "r²SCAN-D4": 9.84, "B2GP-PLYP-D3(BJ)": 10.79, "CCSD(T)": 10.93}], "agreement": {"margin": 0.05, "all methods": {"on_each_member's_sign": {"agree": 3, "disagree": 0}, "on_each_pair's_order": {"agree": 3, "disagree": 0}}, "PBE0-D3(BJ) against ωB97M-V": {"on_each_member's_sign": {"agree": 3, "disagree": 0}, "on_each_pair's_order": {"agree": 3, "disagree": 0}, "mean_difference": -0.433, "mean_absolute_difference_as_percent_of_the_mean_size": 4.2, "mean_absolute_difference_in_changes_between_members_as_percent_of_their_mean_size": 12.6}, "r²SCAN-D4 against ωB97M-V": {"on_each_member's_sign": {"agree": 3, "disagree": 0}, "on_each_pair's_order": {"agree": 3, "disagree": 0}, "mean_difference": -0.763, "mean_absolute_difference_as_percent_of_the_mean_size": 7.4, "mean_absolute_difference_in_changes_between_members_as_percent_of_their_mean_size": 25.3}, "B2GP-PLYP-D3(BJ) against ωB97M-V": {"on_each_member's_sign": {"agree": 3, "disagree": 0}, "on_each_pair's_order": {"agree": 3, "disagree": 0}, "mean_difference": 0.0267, "mean_absolute_difference_as_percent_of_the_mean_size": 0.4, "mean_absolute_difference_in_changes_between_members_as_percent_of_their_mean_size": 7.4}, "CCSD(T) against ωB97M-V": {"on_each_member's_sign": {"agree": 3, "disagree": 0}, "on_each_pair's_order": {"agree": 3, "disagree": 0}, "mean_difference": 0.203, "mean_absolute_difference_as_percent_of_the_mean_size": 2.0, "mean_absolute_difference_in_changes_between_members_as_percent_of_their_mean_size": 6.3}}}, {"quantity": "the adiabatic ionisation energy, in eV", "methods_and_checks": ["Single points in PySCF, in a triple-zeta basis with diffuse functions (quadruple zeta for CCSD(T)), on ωB97X-D3(BJ) structures, with a shared spin–orbit shift and, unless the value is vertical, zero-point energy. A member may never have been made. Each ion has the lowest form that any start reached. Other isomers weren't searched for, and may lie lower. The check that follows covers only the members that are marked as within it. On 34 measured adiabatic ionisation energies of main-group molecules (mostly small hydrides, halides and alkyls, and none of Ga, In, Sn or Zn), ωB97M-V is off by a mean of 0.16 eV (1.6%), which passes the limit of 3% that was set beforehand, as do its trends."], "members": [{"member": "BH2(OSiMe3) (X = H)", "ωB97M-V": 9.54, "PBE0-D3(BJ)": 9.33, "r²SCAN-D4": 9.17, "B2GP-PLYP-D3(BJ)": 9.49, "CCSD(T)": 9.64}, {"member": "BMe2(OSiMe3) (X = Me)", "ωB97M-V": 9.04, "PBE0-D3(BJ)": 8.81, "r²SCAN-D4": 8.64, "B2GP-PLYP-D3(BJ)": 9.01, "CCSD(T)": 9.19}, {"member": "BCl2(OSiMe3) (X = Cl)", "ωB97M-V": 9.72, "PBE0-D3(BJ)": 9.57, "r²SCAN-D4": 9.44, "B2GP-PLYP-D3(BJ)": 9.69, "CCSD(T)": 9.81}], "agreement": {"margin": 0.05, "all methods": {"on_each_member's_sign": {"agree": 3, "disagree": 0}, "on_each_pair's_order": {"agree": 3, "disagree": 0}}, "PBE0-D3(BJ) against ωB97M-V": {"on_each_member's_sign": {"agree": 3, "disagree": 0}, "on_each_pair's_order": {"agree": 3, "disagree": 0}, "mean_difference": -0.197, "mean_absolute_difference_as_percent_of_the_mean_size": 2.1, "mean_absolute_difference_in_changes_between_members_as_percent_of_their_mean_size": 11.8}, "r²SCAN-D4 against ωB97M-V": {"on_each_member's_sign": {"agree": 3, "disagree": 0}, "on_each_pair's_order": {"agree": 3, "disagree": 0}, "mean_difference": -0.35, "mean_absolute_difference_as_percent_of_the_mean_size": 3.7, "mean_absolute_difference_in_changes_between_members_as_percent_of_their_mean_size": 17.6}, "B2GP-PLYP-D3(BJ) against ωB97M-V": {"on_each_member's_sign": {"agree": 3, "disagree": 0}, "on_each_pair's_order": {"agree": 3, "disagree": 0}, "mean_difference": -0.0367, "mean_absolute_difference_as_percent_of_the_mean_size": 0.4, "mean_absolute_difference_in_changes_between_members_as_percent_of_their_mean_size": 2.9}, "CCSD(T) against ωB97M-V": {"on_each_member's_sign": {"agree": 3, "disagree": 0}, "on_each_pair's_order": {"agree": 3, "disagree": 0}, "mean_difference": 0.113, "mean_absolute_difference_as_percent_of_the_mean_size": 1.2, "mean_absolute_difference_in_changes_between_members_as_percent_of_their_mean_size": 8.8}}}, {"quantity": "the peak of the total cross section for ionisation by electrons, in Å²", "methods_and_checks": ["The binary-encounter-Bethe (BEB) model, on PySCF's Hartree–Fock orbitals with its threshold moved to DFT's ionisation energy, or on G₀W₀'s levels from ωB97X-D3(BJ). Both have core potentials beyond Ne. On 13 measured peak cross sections of main-group molecules (etchants, CO2 and halides of Si, Ga, Ge and Sn), BEB on Hartree–Fock's levels is off by a mean of 1.54 Å² (20.6%), and it misses the limits that were set beforehand (20% in values, 50% in their differences, and 85% of those with the right sign). On those 13, BEB on G₀W₀'s levels is off by 22.7%, and misses the limits too. On 7 more (alcohols, oxides of nitrogen and C2H2), which are too few to judge, the two are off by 12.5% and 20.6%, or 16.1% and 19.5% with a rough value for SiMe4."], "members": [{"member": "BH2(OSiMe3) (X = H)", "BEB on Hartree–Fock's levels": 15.2, "BEB on G₀W₀'s levels": 16.7}, {"member": "BMe2(OSiMe3) (X = Me)", "BEB on Hartree–Fock's levels": 20.3, "BEB on G₀W₀'s levels": 22.7}, {"member": "BCl2(OSiMe3) (X = Cl)", "BEB on Hartree–Fock's levels": 20.1, "BEB on G₀W₀'s levels": 22.2}], "agreement": {"BEB on G₀W₀'s levels against BEB on Hartree–Fock's levels": {"on_each_member's_sign": {"agree": 3, "disagree": 0}, "on_each_pair's_order": {"agree": 3, "disagree": 0}, "mean_difference": 2.0, "mean_absolute_difference_as_percent_of_the_mean_size": 10.8, "mean_absolute_difference_in_changes_between_members_as_percent_of_their_mean_size": 17.6}}}, {"quantity": "the mean static electronic polarisability, in Å³", "methods_and_checks": ["ωB97M-V without its VV10 term, in PySCF, with all electrons in x2c-TZVPPall and diffuse functions. The polarisability is the electronic part alone, from the dipole in small static fields. The check that follows covers only the members that are marked as within it. On 16 measured polarisabilities (of hydrides, halides, three metallocenes and OsO4), ωB97M-V is off by a mean of 0.31 Å³ (3.6%), which passes the limit of 6% that was set beforehand, as do its trends."], "members": [{"member": "BH2(OSiMe3) (X = H)", "ωB97M-V": 12.0}, {"member": "BMe2(OSiMe3) (X = Me)", "ωB97M-V": 15.6}, {"member": "BCl2(OSiMe3) (X = Cl)", "ωB97M-V": 15.7}]}]}